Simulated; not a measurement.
{"formula": "C10H16ClNO4", "space_group": "P2_1/m", "property": "band gap", "method": {"name": "HSE06, without phonons or spin–orbit coupling, but for the values that name the coupling", "program": "dft", "known_error": "In our tests on crystals of molecules or rare-gas atoms, HSE06's gap was 2 to 4.6 eV narrower than our G₀W₀'s and 3.8 narrower than one measured band gap, though 0.3 above one edge of absorption."}, "notes": ["Coordinates of k are in the reciprocal axes of the conventional cell."], "structure": {"cell": {"a": 4.697, "b": 7.767, "c": 15.53, "beta": 97.54}, "sites": [["C", "2e", 0.0254, 0.25, 0.4696], ["C", "2e", 0.1612, 0.25, 0.3858], ["C", "2e", 0.1273, 0.25, 0.6357], ["C", "2e", 0.2517, 0.25, 0.5493], ["C", "2e", 0.3637, 0.25, 0.7107], ["C", "2e", 0.833, 0.25, 0.8396], ["C", "4f", 0.2818, 0.594, 0.1912], ["C", "4f", 0.5172, 0.5956, 0.2556], ["H", "2e", 0.0095, 0.25, 0.9689], ["H", "2e", 1.0021, 0.25, 0.3279], ["H", "4f", -0.0094, 0.1366, 0.6389], ["H", "4f", 0.1143, 0.6373, 0.5283], ["H", "4f", 0.2011, 0.1408, 0.9071], ["H", "4f", 0.1907, 0.0264, 0.1655], ["H", "4f", 0.2974, 0.1366, 0.3825], ["H", "4f", 0.392, 0.1374, 0.5471], ["H", "4f", 0.3901, 0.5259, 0.7204], ["O", "2e", 0.3577, 0.25, 0.0815], ["O", "2e", 0.7885, 0.25, 0.1792], ["O", "4f", 0.2363, 0.5987, 0.9544], ["N", "2e", 0.0779, 0.25, 0.9086], ["Cl", "2e", 0.6666, 0.25, 0.0892]], "relaxed_in": "r²SCAN+rVV10", "starting_structure": "a measured one from the Crystallography Open Database"}, "values": {"band_gap_eV": 5.2, "gap_type": "indirect", "valence_top_at": "zone-boundary point k = (0.5, 0.5, 0)", "conduction_bottom_at": "zone-boundary point k = (0, 0.5, 0.5)", "least_direct_gap_eV": 5.29, "least_direct_gap_at": "zone-boundary point k = (0.5, 0, −0.5)", "band_gap_with_spin_orbit_eV": 5.2}, "ground_state": {"method": "r²SCAN+rVV10", "program": "dft", "energy_above_hull_meV_per_atom": 406, "band_gap_eV": 4.39, "magnetic_order": "none"}, "notes_on_the_results": {"notes": ["Spin–orbit coupling doesn't change the gap in r²SCAN on this structure, and so is taken not to change HSE06's.", "The remaining notes are on the crystal's structure and ground state.", "Its volume ends 6% smaller than in the measured structure from which it began. The calculation leaves out thermal and zero-point expansion."]}, "run_times": {"this_property": ["HSE06 single point with band energies (64 atoms, 18 k-points, bands at 7 k-points): 26 s on 32 vCPUs (AMD EPYC).", "r²SCAN single point, 2 runs (64 atoms): 8 s (16 k-points) and 9 s (72 k-points) on 16 vCPUs.", "r²SCAN single point with band energies, 2 runs (64 atoms, 16 k-points): 14 s (bands at 54 k-points) and 15 s (bands at 45 k-points) on 16 vCPUs (AMD EPYC).", "r²SCAN+SOC single point with band energies (64 atoms, 16 k-points, with a search for the band edges over many further k-points): 16 s on 16 vCPUs (AMD EPYC).", "Together these used 30 vCPU-minutes.", "Of these, the runs added for a study of the band edges with spin–orbit coupling (methods run: r²SCAN, r²SCAN+SOC) used 17 vCPU-minutes.", "A calculation may also rest on runs that weren't added for it."]}}